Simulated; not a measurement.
{"material": "amorphous Al₀.₉Sc₀.₁O₁.₅ on Ge", "family": "amorphous insulators on silicon, germanium and other cubic channels", "design": {"channel": "Ge", "host": "Al", "guest": "Sc", "share": 0.1, "nitrogen": 0}, "what": "one periodic stack of amorphous Al₀.₉Sc₀.₁O₁.₅ and Ge(001), with two interfaces", "formula": "Al54Sc6Ge88O106", "method": "A stack is periodic, with two abrupt interfaces on Ge(001), and has no native oxide, interlayer, hydrogen or fixed charge. The insulator has just enough extra anions to take the electrons of the faces' cut bonds. The insulator was melted and quenched between the faces by the learned potential PET-MAD, with every mass set to 25 u, under restraints that keep the channel whole, its back bonds free of anions, the anions apart and the film unpolarised. Then r²SCAN relaxed it for up to about eight steps at one k-point, with the channel's inner planes held, and lined up the two sides by the potentials at their atoms. The insulator's edges are medians over 6 cells of the glass alone, which PET-MAD quenched and r²SCAN relaxed. They are from PBE0 with 1/ε∞ of exact exchange, in one snapshot of PET-MAD's zero-point and 300 K vibrations. The channel's edges are HSE06's at r²SCAN's lattice, with the valence edge raised as spin–orbit coupling raises r²SCAN's. The code is our DFT code, but for the channel's lattice and spin–orbit shift and the glass's ε∞, which are VASP's.", "check_against_measurements": {"summary": "This method failed its check, against internal photoemission from one group on 12 channels and photoemission from seven groups on silicon. Between channels, a change in the insulator's conduction edge over the channel's valence edge was 0.68 eV off (root mean square), where 0.5 was allowed and predicting no change gives 0.70. A change of insulator was 0.69 eV off for electrons, against 0.64, and 0.87 for holes, against 0.92. Without silica, both were about twice as far off as predicting no change. Against internal photoemission, the conduction edges of insulators other than silica lay 0.5 eV too low on silicon, on average, and 0.5 eV too high on germanium. Barriers for holes were 0.7 eV too high on average, and Al₂O₃'s and HfO₂'s on silicon 0.9 to 2.3 eV too high. Nine of the alloy channels weren't compared, SiGe among them. The channel's gap, which the barrier for electrons subtracts, is unchecked, as are the density, the permittivity and the bonds.", "properties": {}}, "caveats": ["The potential feels no long-range field, and it sets where the ions near the interface end up, and so the interface's dipole. Melting eight pairs again in r²SCAN moved their mean barriers by up to 0.7 eV, and the standard errors leave that out.", "A stack has a gap if r²SCAN gives it over 0.3 eV at its one k-point. The others are averaged in, and the mean is unsound if they are the majority.", "By our own rule, a cell is partly crystallised if its cations' strongest Bragg peak is over half a perfect crystal's. Glassy ones have 0.15 to 0.4 of it, and some lie between.", "The hybrid's gaps of these glasses can miss those of real films by about 2 eV either way. Silica's is 9.9 eV against a measured 8.9 (Afanas'ev and Stesmans, 2000)."], "against_photoemission": "This very pair wasn't compared. In the check's Al₂O₃ on Ge, the insulator's conduction edge over the channel's valence edge is 0.58 eV above one group's measured value, and the barrier for holes is 0.48 eV above what follows from that group's gap of the insulator. This design may miss by another amount.", "this_stack": {"electron_barrier_ev": 2.203, "hole_barrier_ev": 4.179, "r2scan_gap_at_one_k_point_ev": 0.618}, "mean_of_all_stacks": {"electron_barrier_ev": 2.637, "hole_barrier_ev": 3.746, "percent_with_a_gap": 90.0}, "partly_crystallised": false, "strongest_bragg_peak_of_the_cations": 0.232, "mean_atom_of_the_channel_faces": {"bonds_to_insulator_anions": 2.0, "bonds_to_insulator_cations": 0.0, "bonds_along_the_face": 0.0, "share_with_under_four_bonds": 0.062}, "largest_force_left_ev_angstrom": 0.278, "quench_ps": 13.8, "structure_from_learned_potential": {"lattice_angstrom": [[11.361, 0.0, 0.0], [0.0, 11.361, 0.0], [0.0, 0.0, 32.305]], "sites_fractional": [["Ge", 0.9879, 0.9922, 0.4547], ["Ge", 0.2767, 0.2713, 0.4385], ["Ge", 0.0313, 0.5556, 0.4432], ["Ge", 0.2288, 0.7732, 0.4412], ["Ge", 0.5387, 0.0728, 0.4473], ["Ge", 0.7528, 0.2658, 0.4313], ["Ge", 0.463, 0.4934, 0.4396], ["Ge", 0.7614, 0.7955, 0.4502], ["Ge", 0.1261, 0.3896, 0.4007], ["Ge", 0.3905, 0.142, 0.3937], ["Ge", 0.1153, 0.8994, 0.397], ["Ge", 0.3644, 0.644, 0.3979], ["Ge", 0.6183, 0.3947, 0.3947], ["Ge", 0.8818, 0.1221, 0.3997], ["Ge", 0.628, 0.902, 0.4028], ["Ge", 0.8685, 0.6454, 0.4016], ["Ge", 0.004, 0.2544, 0.3556], ["Ge", 0.2567, 0.0078, 0.3535], ["Ge", 0.9995, 0.7588, 0.3539], ["Ge", 0.2515, 0.5066, 0.3531], ["Ge", 0.5091, 0.2618, 0.3494], ["Ge", 0.7556, 0.0039, 0.3532], ["Ge", 0.5052, 0.761, 0.3563], ["Ge", 0.7562, 0.511, 0.3539], ["Ge", 0.125, 0.125, 0.3077], ["Ge", 0.375, 0.375, 0.3077], ["Ge", 0.125, 0.625, 0.3077], ["Ge", 0.375, 0.875, 0.3077], ["Ge", 0.625, 0.125, 0.3077], ["Ge", 0.875, 0.375, 0.3077], ["Ge", 0.625, 0.625, 0.3077], ["Ge", 0.875, 0.875, 0.3077], ["Ge", 0.0, 0.0, 0.2638], ["Ge", 0.25, 0.25, 0.2638], ["Ge", 0.0, 0.5, 0.2638], ["Ge", 0.25, 0.75, 0.2638], ["Ge", 0.5, 0.0, 0.2638], ["Ge", 0.75, 0.25, 0.2638], ["Ge", 0.5, 0.5, 0.2638], ["Ge", 0.75, 0.75, 0.2638], ["Ge", 0.125, 0.375, 0.2198], ["Ge", 0.375, 0.125, 0.2198], ["Ge", 0.125, 0.875, 0.2198], ["Ge", 0.375, 0.625, 0.2198], ["Ge", 0.625, 0.375, 0.2198], ["Ge", 0.875, 0.125, 0.2198], ["Ge", 0.625, 0.875, 0.2198], ["Ge", 0.875, 0.625, 0.2198], ["Ge", 0.0, 0.25, 0.1758], ["Ge", 0.25, 0.0, 0.1758], ["Ge", 0.0, 0.75, 0.1758], ["Ge", 0.25, 0.5, 0.1758], ["Ge", 0.5, 0.25, 0.1758], ["Ge", 0.75, 0.0, 0.1758], ["Ge", 0.5, 0.75, 0.1758], ["Ge", 0.75, 0.5, 0.1758], ["Ge", 0.125, 0.125, 0.1319], ["Ge", 0.375, 0.375, 0.1319], ["Ge", 0.125, 0.625, 0.1319], ["Ge", 0.375, 0.875, 0.1319], ["Ge", 0.625, 0.125, 0.1319], ["Ge", 0.875, 0.375, 0.1319], ["Ge", 0.625, 0.625, 0.1319], ["Ge", 0.875, 0.875, 0.1319], ["Ge", 0.0068, 0.9919, 0.0861], ["Ge", 0.2542, 0.2482, 0.0873], ["Ge", 0.0069, 0.4994, 0.0893], ["Ge", 0.2463, 0.749, 0.0893], ["Ge", 0.5041, 0.9964, 0.0862], ["Ge", 0.7567, 0.2408, 0.0887], ["Ge", 0.5103, 0.4932, 0.0856], ["Ge", 0.7453, 0.7495, 0.0875], ["Ge", 0.1437, 0.3885, 0.0459], ["Ge", 0.3749, 0.1186, 0.0429], ["Ge", 0.1174, 0.8526, 0.0402], ["Ge", 0.3851, 0.6372, 0.0495], ["Ge", 0.6329, 0.3491, 0.0411], ["Ge", 0.8823, 0.1186, 0.0437], ["Ge", 0.6297, 0.8739, 0.0392], ["Ge", 0.8699, 0.6134, 0.0484], ["Ge", 0.013, 0.2643, 0.0066], ["Ge", 0.2625, 0.9698, 0.0029], ["Ge", 0.9482, 0.7508, 0.997], ["Ge", 0.2855, 0.5097, 0.0035], ["Ge", 0.5228, 0.2043, 0.9944], ["Ge", 0.7565, 0.0051, 0.9931], ["Ge", 0.4755, 0.766, 0.9972], ["Ge", 0.7938, 0.4524, 0.0051], ["Al", 0.9763, 0.8019, 0.5993], ["O", 0.2044, 0.1383, 0.7307], ["Al", 0.4376, 0.9013, 0.8056], ["O", 0.073, 0.9116, 0.5917], ["O", 0.6244, 0.2957, 0.7562], ["O", 0.1908, 0.1044, 0.8162], ["O", 0.7058, 0.369, 0.8344], ["O", 0.9339, 0.666, 0.9512], ["Al", 0.9583, 0.5791, 0.5417], ["Al", 0.4442, 0.2969, 0.5724], ["Sc", 0.5955, 0.2475, 0.8701], ["Al", 0.5208, 0.6202, 0.8108], ["Al", 0.7237, 0.7623, 0.5513], ["Al", 0.6806, 0.999, 0.8454], ["Al", 0.321, 0.4342, 0.6955], ["O", 0.9381, 0.5324, 0.6525], ["O", 0.0553, 0.813, 0.803], ["Al", 0.3028, 0.3305, 0.8679], ["Al", 0.6846, 0.8934, 0.765], ["Al", 0.0732, 0.1815, 0.8473], ["O", 0.3956, 0.8801, 0.8644], ["O", 0.1464, 0.7402, 0.7295], ["Al", 0.9225, 0.3493, 0.5039], ["O", 0.9708, 0.7266, 0.8779], ["O", 0.2715, 0.8782, 0.4778], ["O", 0.9973, 0.3223, 0.8347], ["O", 0.9112, 0.2835, 0.6207], ["O", 0.0223, 0.1426, 0.6832], ["Al", 0.9616, 0.5929, 0.9047], ["O", 0.8042, 0.4507, 0.7628], ["O", 0.2269, 0.6769, 0.8736], ["O", 0.1761, 0.6556, 0.6477], ["Al", 0.8487, 0.3514, 0.8514], ["Al", 0.2808, 0.8315, 0.7237], ["O", 0.3087, 0.0722, 0.907], ["Al", 0.3633, 0.7326, 0.8558], ["O", 0.4201, 0.31, 0.6267], ["O", 0.9098, 0.4401, 0.5631], ["O", 0.8427, 0.185, 0.7596], ["O", 0.6122, 0.897, 0.6671], ["O", 0.2383, 0.0553, 0.5425], ["Al", 0.1061, 0.0313, 0.7095], ["O", 0.59, 0.4234, 0.9061], ["Sc", 0.523, 0.459, 0.6358], ["O", 0.0279, 0.1188, 0.8994], ["Al", 0.3678, 0.3824, 0.7828], ["Sc", 0.0054, 0.3301, 0.9162], ["Al", 0.5725, 0.7138, 0.9094], ["Al", 0.7547, 0.4957, 0.5667], ["Al", 0.6384, 0.0406, 0.6836], ["O", 0.556, 0.2199, 0.551], ["O", 0.3962, 0.2392, 0.76], ["O", 0.1757, 0.2559, 0.8856], ["Al", 0.0113, 0.3104, 0.5785], ["Al", 0.3101, 0.106, 0.7737], ["Al", 0.6887, 0.1604, 0.769], ["O", 0.9778, 0.0722, 0.8252], ["O", 0.0627, 0.5844, 0.7978], ["Al", 0.17, 0.1303, 0.928], ["O", 0.9059, 0.6783, 0.7352], ["Al", 0.7293, 0.8873, 0.6252], ["Al", 0.1007, 0.7671, 0.8532], ["Al", 0.0355, 0.7028, 0.7649], ["O", 0.3377, 0.5086, 0.6472], ["O", 0.0798, 0.1678, 0.5779], ["O", 0.6655, 0.595, 0.7929], ["O", 0.0307, 0.3384, 0.7384], ["O", 0.2426, 0.1747, 0.4808], ["O", 0.4912, 0.6759, 0.953], ["O", 0.8991, 0.8648, 0.4601], ["Al", 0.3402, 0.6694, 0.6457], ["Al", 0.7616, 0.6161, 0.7486], ["Al", 0.8688, 0.6632, 0.677], ["O", 0.8399, 0.2429, 0.8903], ["Sc", 0.1112, 0.4304, 0.787], ["O", 0.2884, 0.2953, 0.5653], ["Al", 0.5463, 0.523, 0.5317], ["O", 0.8073, 0.9402, 0.7916], ["Al", 0.2226, 0.5561, 0.9124], ["Al", 0.0737, 0.5611, 0.6224], ["Al", 0.6756, 0.262, 0.5227], ["O", 0.4909, 0.4708, 0.7957], ["O", 0.0307, 0.6573, 0.5807], ["O", 0.1345, 0.662, 0.4636], ["O", 0.6577, 0.0305, 0.7393], ["O", 0.7664, 0.7565, 0.6525], ["O", 0.8226, 0.0833, 0.9529], ["O", 0.4731, 0.4528, 0.5721], ["O", 0.407, 0.4282, 0.9848], ["O", 0.5885, 0.0697, 0.8843], ["O", 0.1205, 0.4202, 0.6049], ["O", 0.2541, 0.3849, 0.8205], ["Al", 0.4592, 0.4005, 0.9347], ["O", 0.5498, 0.1615, 0.6858], ["Al", 0.6556, 0.4287, 0.7873], ["O", 0.623, 0.8428, 0.5868], ["O", 0.8613, 0.4725, 0.8905], ["O", 0.6066, 0.6379, 0.5618], ["O", 0.3847, 0.8896, 0.9756], ["O", 0.3758, 0.3757, 0.4614], ["O", 0.6717, 0.4264, 0.5271], ["O", 0.1675, 0.9128, 0.8547], ["Al", 0.8728, 0.3298, 0.7383], ["O", 0.4102, 0.7348, 0.8018], ["O", 0.4573, 0.039, 0.4905], ["O", 0.362, 0.7428, 0.6931], ["O", 0.3304, 0.9342, 0.7608], ["O", 0.7151, 0.6597, 0.8987], ["Al", 0.2679, 0.3626, 0.6179], ["O", 0.7119, 0.4502, 0.6175], ["O", 0.3982, 0.0508, 0.8171], ["O", 0.2197, 0.33, 0.6728], ["O", 0.7004, 0.7922, 0.499], ["O", 0.6177, 0.8584, 0.919], ["O", 0.4381, 0.2768, 0.8547], ["O", 0.726, 0.5237, 0.9652], ["O", 0.3314, 0.446, 0.904], ["O", 0.2661, 0.4467, 0.7461], ["O", 0.9139, 0.3671, 0.978], ["Sc", 0.4944, 0.9955, 0.9256], ["O", 0.225, 0.5972, 0.9637], ["Al", 0.9024, 0.052, 0.7788], ["O", 0.817, 0.6329, 0.5492], ["O", 0.8239, 0.3044, 0.6877], ["O", 0.8356, 0.8487, 0.5835], ["Al", 0.1872, 0.213, 0.5347], ["Al", 0.5232, 0.7276, 0.5973], ["Al", 0.1234, 0.2547, 0.705], ["O", 0.065, 0.3137, 0.5232], ["O", 0.6698, 0.7636, 0.7373], ["O", 0.0272, 0.0241, 0.5053], ["O", 0.5387, 0.6506, 0.6474], ["O", 0.6825, 0.138, 0.8214], ["O", 0.4931, 0.652, 0.8664], ["Sc", 0.8071, 0.8127, 0.9128], ["Al", 0.0904, 0.0214, 0.557], ["O", 0.9793, 0.7688, 0.6555], ["O", 0.6477, 0.1925, 0.4691], ["O", 0.5935, 0.0653, 0.9783], ["O", 0.1037, 0.2522, 0.9604], ["O", 0.8072, 0.9644, 0.8784], ["Al", 0.8716, 0.0922, 0.9024], ["O", 0.8262, 0.2478, 0.5275], ["O", 0.4853, 0.2449, 0.9424], ["Al", 0.119, 0.7737, 0.6757], ["O", 0.4729, 0.4065, 0.7009], ["Al", 0.2966, 0.0095, 0.8581], ["O", 0.5938, 0.8992, 0.8108], ["Al", 0.0906, 0.9677, 0.8082], ["Al", 0.6369, 0.7304, 0.6821], ["Al", 0.8812, 0.1735, 0.658], ["O", 0.1824, 0.9152, 0.6873], ["Al", 0.8388, 0.4077, 0.6452], ["O", 0.0301, 0.9929, 0.7546], ["Al", 0.3065, 0.0187, 0.4963], ["O", 0.0816, 0.4948, 0.9051], ["O", 0.978, 0.5136, 0.4934], ["Al", 0.5084, 0.2674, 0.7195], ["O", 0.7318, 0.5863, 0.6963], ["O", 0.1609, 0.0301, 0.969], ["Al", 0.7164, 0.5081, 0.9125], ["O", 0.5031, 0.5684, 0.4839], ["O", 0.8442, 0.8596, 0.9746], ["O", 0.7779, 0.0537, 0.654], ["O", 0.8602, 0.3565, 0.4539], ["O", 0.3737, 0.731, 0.5985]]}, "structure_after_r2scan": {"lattice_angstrom": [[11.361, 0.0, 0.0], [0.0, 11.361, 0.0], [0.0, 0.0, 32.305]], "sites_fractional": [["Ge", 0.9839, 0.9813, 0.4495], ["Ge", 0.2715, 0.2624, 0.4354], ["Ge", 0.0262, 0.5456, 0.4402], ["Ge", 0.2254, 0.7602, 0.4372], ["Ge", 0.5301, 0.0605, 0.4429], ["Ge", 0.7454, 0.2547, 0.4277], ["Ge", 0.4588, 0.4836, 0.4356], ["Ge", 0.7599, 0.7841, 0.4466], ["Ge", 0.121, 0.3825, 0.3998], ["Ge", 0.3846, 0.1346, 0.3914], ["Ge", 0.1139, 0.8896, 0.3946], ["Ge", 0.3631, 0.6361, 0.3957], ["Ge", 0.6158, 0.3885, 0.393], ["Ge", 0.877, 0.1146, 0.3978], ["Ge", 0.6268, 0.8946, 0.4014], ["Ge", 0.8657, 0.6365, 0.4], ["Ge", 0.0001, 0.25, 0.3544], ["Ge", 0.2525, 0.0022, 0.3517], ["Ge", 0.9948, 0.7532, 0.3524], ["Ge", 0.2473, 0.501, 0.3519], ["Ge", 0.5048, 0.2571, 0.3484], ["Ge", 0.7518, 0.9988, 0.3515], ["Ge", 0.5025, 0.7566, 0.3548], ["Ge", 0.7532, 0.5063, 0.3522], ["Ge", 0.125, 0.125, 0.3077], ["Ge", 0.375, 0.375, 0.3077], ["Ge", 0.125, 0.625, 0.3077], ["Ge", 0.375, 0.875, 0.3077], ["Ge", 0.625, 0.125, 0.3077], ["Ge", 0.875, 0.375, 0.3077], ["Ge", 0.625, 0.625, 0.3077], ["Ge", 0.875, 0.875, 0.3077], ["Ge", 0.0, 0.0, 0.2638], ["Ge", 0.25, 0.25, 0.2638], ["Ge", 0.0, 0.5, 0.2638], ["Ge", 0.25, 0.75, 0.2638], ["Ge", 0.5, 0.0, 0.2638], ["Ge", 0.75, 0.25, 0.2638], ["Ge", 0.5, 0.5, 0.2638], ["Ge", 0.75, 0.75, 0.2638], ["Ge", 0.125, 0.375, 0.2198], ["Ge", 0.375, 0.125, 0.2198], ["Ge", 0.125, 0.875, 0.2198], ["Ge", 0.375, 0.625, 0.2198], ["Ge", 0.625, 0.375, 0.2198], ["Ge", 0.875, 0.125, 0.2198], ["Ge", 0.625, 0.875, 0.2198], ["Ge", 0.875, 0.625, 0.2198], ["Ge", 0.0, 0.25, 0.1758], ["Ge", 0.25, 0.0, 0.1758], ["Ge", 0.0, 0.75, 0.1758], ["Ge", 0.25, 0.5, 0.1758], ["Ge", 0.5, 0.25, 0.1758], ["Ge", 0.75, 0.0, 0.1758], ["Ge", 0.5, 0.75, 0.1758], ["Ge", 0.75, 0.5, 0.1758], ["Ge", 0.125, 0.125, 0.1319], ["Ge", 0.375, 0.375, 0.1319], ["Ge", 0.125, 0.625, 0.1319], ["Ge", 0.375, 0.875, 0.1319], ["Ge", 0.625, 0.125, 0.1319], ["Ge", 0.875, 0.375, 0.1319], ["Ge", 0.625, 0.625, 0.1319], ["Ge", 0.875, 0.875, 0.1319], ["Ge", 0.0046, 0.9903, 0.0854], ["Ge", 0.2489, 0.2516, 0.0886], ["Ge", 0.0101, 0.4981, 0.088], ["Ge", 0.2448, 0.7479, 0.0877], ["Ge", 0.5062, 0.9931, 0.0866], ["Ge", 0.7524, 0.2461, 0.0892], ["Ge", 0.5056, 0.4998, 0.0857], ["Ge", 0.7467, 0.7477, 0.0866], ["Ge", 0.1473, 0.3893, 0.0417], ["Ge", 0.3647, 0.1137, 0.0482], ["Ge", 0.1062, 0.8426, 0.0381], ["Ge", 0.3831, 0.6389, 0.0447], ["Ge", 0.6261, 0.3595, 0.0422], ["Ge", 0.8795, 0.1243, 0.0446], ["Ge", 0.6327, 0.8732, 0.0364], ["Ge", 0.87, 0.6102, 0.0473], ["Ge", 0.0061, 0.2652, 0.006], ["Ge", 0.2526, 0.9695, 0.0063], ["Ge", 0.9395, 0.725, 0.9889], ["Ge", 0.2925, 0.5087, 0.9963], ["Ge", 0.5007, 0.2173, 0.0034], ["Ge", 0.7362, 0.0323, 0.9971], ["Ge", 0.4742, 0.777, 0.9933], ["Ge", 0.7871, 0.4521, 0.004], ["Al", 0.9577, 0.7821, 0.5957], ["O", 0.1844, 0.113, 0.7263], ["Al", 0.4143, 0.8774, 0.8006], ["O", 0.0546, 0.8901, 0.5855], ["O", 0.6016, 0.2626, 0.7541], ["O", 0.1687, 0.0771, 0.8126], ["O", 0.6898, 0.3413, 0.8286], ["O", 0.9647, 0.6086, 0.9546], ["Al", 0.9396, 0.5624, 0.5378], ["Al", 0.4301, 0.2783, 0.5686], ["Sc", 0.5929, 0.2231, 0.8672], ["Al", 0.4988, 0.5903, 0.8047], ["Al", 0.7043, 0.7427, 0.548], ["Al", 0.6346, 0.9616, 0.854], ["Al", 0.3001, 0.4088, 0.6904], ["O", 0.917, 0.5081, 0.6481], ["O", 0.0368, 0.783, 0.8011], ["Al", 0.2797, 0.3089, 0.8644], ["Al", 0.6609, 0.8652, 0.7616], ["Al", 0.0494, 0.1549, 0.8439], ["O", 0.3578, 0.849, 0.8533], ["O", 0.1229, 0.7124, 0.727], ["Al", 0.9114, 0.3346, 0.5003], ["O", 0.9477, 0.7007, 0.8776], ["O", 0.2656, 0.8667, 0.4737], ["O", 0.9754, 0.2957, 0.8305], ["O", 0.8937, 0.2594, 0.6159], ["O", 0.0026, 0.1144, 0.6785], ["Al", 0.9457, 0.5653, 0.9042], ["O", 0.7793, 0.4212, 0.7556], ["O", 0.2011, 0.653, 0.8676], ["O", 0.1549, 0.6295, 0.6446], ["Al", 0.8301, 0.3299, 0.8483], ["Al", 0.2586, 0.802, 0.7215], ["O", 0.2836, 0.0535, 0.9016], ["Al", 0.338, 0.7002, 0.8474], ["O", 0.4045, 0.2913, 0.6227], ["O", 0.8958, 0.419, 0.5575], ["O", 0.815, 0.1546, 0.7578], ["O", 0.5894, 0.8742, 0.6633], ["O", 0.2283, 0.0384, 0.5385], ["Al", 0.0872, 0.0042, 0.7058], ["O", 0.5869, 0.3811, 0.9079], ["Sc", 0.5065, 0.4403, 0.6317], ["O", 0.0048, 0.1009, 0.897], ["Al", 0.346, 0.3578, 0.7745], ["Sc", 0.9841, 0.3105, 0.9138], ["Al", 0.556, 0.6997, 0.8984], ["Al", 0.7415, 0.4692, 0.5625], ["Al", 0.6175, 0.0161, 0.6808], ["O", 0.5423, 0.2027, 0.5469], ["O", 0.3748, 0.2121, 0.755], ["O", 0.1534, 0.2335, 0.8813], ["Al", 0.997, 0.2886, 0.5745], ["Al", 0.2877, 0.0811, 0.77], ["Al", 0.6613, 0.1265, 0.7698], ["O", 0.9546, 0.047, 0.8207], ["O", 0.0325, 0.5488, 0.7911], ["Al", 0.1479, 0.1165, 0.9251], ["O", 0.8817, 0.6527, 0.7305], ["Al", 0.7091, 0.8677, 0.6217], ["Al", 0.0765, 0.7484, 0.8529], ["Al", 0.0098, 0.6753, 0.762], ["O", 0.3191, 0.4852, 0.6428], ["O", 0.0676, 0.1477, 0.5737], ["O", 0.643, 0.5647, 0.7871], ["O", 0.0075, 0.3068, 0.7341], ["O", 0.2389, 0.1634, 0.4775], ["O", 0.4878, 0.7024, 0.9463], ["O", 0.8995, 0.851, 0.4544], ["Al", 0.319, 0.6464, 0.6418], ["Al", 0.7371, 0.5894, 0.7429], ["Al", 0.846, 0.6399, 0.6726], ["O", 0.8111, 0.2202, 0.8865], ["Sc", 0.0883, 0.3976, 0.7829], ["O", 0.2742, 0.2778, 0.5612], ["Al", 0.5303, 0.5079, 0.5281], ["O", 0.7981, 0.8977, 0.7789], ["Al", 0.2015, 0.5367, 0.908], ["Al", 0.0525, 0.5384, 0.6185], ["Al", 0.6603, 0.2448, 0.5179], ["O", 0.4696, 0.4387, 0.7914], ["O", 0.0114, 0.637, 0.5774], ["O", 0.1306, 0.65, 0.4596], ["O", 0.6278, 0.0042, 0.7368], ["O", 0.7451, 0.7359, 0.649], ["O", 0.8101, 0.0591, 0.9515], ["O", 0.4595, 0.4348, 0.5686], ["O", 0.4091, 0.4288, 0.9739], ["O", 0.5645, 0.0607, 0.8919], ["O", 0.1024, 0.399, 0.6009], ["O", 0.2407, 0.3458, 0.8143], ["Al", 0.4367, 0.3616, 0.9242], ["O", 0.5335, 0.1399, 0.68], ["Al", 0.6359, 0.3998, 0.7818], ["O", 0.6027, 0.8271, 0.583], ["O", 0.8434, 0.4471, 0.8886], ["O", 0.584, 0.6264, 0.5571], ["O", 0.385, 0.9088, 0.9766], ["O", 0.3749, 0.3637, 0.457], ["O", 0.6544, 0.4092, 0.5226], ["O", 0.1339, 0.8955, 0.8546], ["Al", 0.8486, 0.2964, 0.7345], ["O", 0.388, 0.7007, 0.794], ["O", 0.4517, 0.0226, 0.4863], ["O", 0.339, 0.7146, 0.6901], ["O", 0.3074, 0.9087, 0.7573], ["O", 0.6936, 0.6297, 0.8936], ["Al", 0.2505, 0.3414, 0.6134], ["O", 0.6956, 0.4244, 0.6127], ["O", 0.3776, 0.0305, 0.8134], ["O", 0.2004, 0.3033, 0.6678], ["O", 0.6981, 0.7786, 0.4953], ["O", 0.6118, 0.8379, 0.8889], ["O", 0.4231, 0.2608, 0.8719], ["O", 0.7232, 0.5212, 0.9628], ["O", 0.3076, 0.4293, 0.8979], ["O", 0.2404, 0.4211, 0.7404], ["O", 0.8972, 0.3546, 0.977], ["Sc", 0.4438, 0.0472, 0.9332], ["O", 0.2221, 0.5897, 0.9571], ["Al", 0.8809, 0.0205, 0.7741], ["O", 0.7963, 0.6098, 0.5462], ["O", 0.8045, 0.2745, 0.683], ["O", 0.8164, 0.8263, 0.5805], ["Al", 0.1744, 0.1944, 0.5302], ["Al", 0.5002, 0.7133, 0.5929], ["Al", 0.1033, 0.2277, 0.7002], ["O", 0.0521, 0.2943, 0.5192], ["O", 0.6413, 0.7358, 0.7329], ["O", 0.0217, 0.0147, 0.5002], ["O", 0.5174, 0.6301, 0.6423], ["O", 0.6469, 0.0972, 0.8219], ["O", 0.4689, 0.6226, 0.8603], ["Sc", 0.7899, 0.7939, 0.9013], ["Al", 0.0805, 0.002, 0.5523], ["O", 0.9592, 0.7451, 0.6514], ["O", 0.6361, 0.1804, 0.4642], ["O", 0.591, 0.0948, 0.9844], ["O", 0.0838, 0.24, 0.9573], ["O", 0.7896, 0.9537, 0.8733], ["Al", 0.8491, 0.0728, 0.9004], ["O", 0.8112, 0.2325, 0.5222], ["O", 0.433, 0.2186, 0.9517], ["Al", 0.0969, 0.7458, 0.6734], ["O", 0.4508, 0.381, 0.6989], ["Al", 0.2715, 0.9837, 0.8534], ["O", 0.5692, 0.874, 0.8065], ["Al", 0.0661, 0.941, 0.8054], ["Al", 0.6141, 0.7097, 0.6778], ["Al", 0.8623, 0.1465, 0.6528], ["O", 0.1619, 0.8863, 0.6841], ["Al", 0.8201, 0.3816, 0.6418], ["O", 0.0144, 0.9667, 0.7513], ["Al", 0.3008, 0.006, 0.4927], ["O", 0.0655, 0.4673, 0.899], ["O", 0.9708, 0.5019, 0.49], ["Al", 0.4895, 0.2396, 0.7154], ["O", 0.7086, 0.5609, 0.6904], ["O", 0.1612, 0.0303, 0.9692], ["Al", 0.699, 0.4848, 0.9123], ["O", 0.4915, 0.5588, 0.4806], ["O", 0.8439, 0.8135, 0.9591], ["O", 0.7582, 0.0266, 0.6499], ["O", 0.8535, 0.3453, 0.4502], ["O", 0.3508, 0.712, 0.5952]]}, "definitions": "The barrier for holes is the channel's valence edge less the insulator's, and that for electrons is the insulator's conduction edge less the channel's. By our own rule, the glass's valence edge passes over one filled level for every 20 anions, which in oxides usually puts it 0.2 to 0.7 eV under the highest, and with nitrogen can put it further. Its conduction edge passes over up to as many empty levels that are spread over fewer than ten atoms.", "run_times": ["r²SCAN and HSE06 on the channel's crystal in our DFT code (8 atoms): 44 s on 16 vCPUs (Intel Xeon).", "melt, quench and vibrations of the glass with PET-MAD, 6 runs (125 atoms): 1,288 to 2,532 s each on 4 vCPUs (AMD EPYC, Intel Xeon).", "r²SCAN relaxation of the glass in our DFT code, 6 runs (125 atoms): 91 to 264 s each on 16 vCPUs (AMD EPYC).", "levels of the glass in our DFT code, once with HSE06 and twice with dielectric-dependent PBE0, 6 runs (125 atoms): 146 to 462 s each on 16 vCPUs (AMD EPYC, Intel Xeon).", "melt and quench of the insulator on the channel with PET-MAD, 10 runs (254 atoms): 1,307 to 1,928 s each on 16 vCPUs (AMD EPYC).", "r²SCAN relaxation of the stack in our DFT code, 10 runs (254 atoms): 185 to 404 s each on 16 vCPUs (AMD EPYC, Intel Xeon)."]}